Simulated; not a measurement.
{"material": "amorphous Ge₂Sb₂Se₄Te", "nominal_atomic_percent": {"Ge": 22.22, "Sb": 22.22, "Se": 44.44, "Te": 11.11}, "how_its_cells_were_made": "A learned potential (a NEP) cooled 6 melts of about 99 atoms (starting temperature 1200 K) at 0.7 K/ps, under 0.3 GPa, and another, PET-MAD, annealed them. VASP, in r²SCAN+rVV10 without spin, then relaxed each glass's atoms and volume at 0 K. The melts were cooled under a load, which was chosen to bring six trial glasses near their measured densities. So fast a quench leaves more disorder than a real glass has, and the composition may really crystallise or unmix.", "cell": "Number 6 of 6. One cell's values scatter about the glass's.", "atoms_in_the_cell": {"Ge": 22, "Sb": 22, "Se": 44, "Te": 11}, "structure": {"method": "A learned potential's quench, last relaxed in r²SCAN+rVV10 by our DFT code.", "cubic_cell_side_angstrom": 14.522, "positions_angstrom": {"Ge": [[13.6, 7.65, 3.97], [5.7, 4.1, 5.34], [12.56, 2.54, 2.95], [8.12, 2.75, 8.41], [4.15, 2.03, 12.59], [11.25, 5.46, 5.85], [0.6, 0.36, 1.99], [4.22, 4.7, 10.22], [10.14, 11.47, 13.74], [10.5, 13.26, 12.02], [5.09, 6.18, 2.41], [4.96, 13.06, 12.43], [13.87, 9.12, 6.22], [5.8, 3.58, 7.78], [7.23, 5.75, 1.25], [8.25, 11.27, 2.53], [9.43, 14.27, 9.92], [11.51, 14.42, 0.76], [10.16, 4.39, 8.72], [6.22, 9.57, 11.07], [13.46, 6.63, 11.8], [4.94, 14.19, 1.49]], "Sb": [[5.92, 12.28, 5.13], [1.88, 11.85, 14.15], [2.08, 11.55, 5.83], [7.42, 13.28, 8.49], [2.24, 13.51, 10.4], [3.23, 2.95, 8.43], [13.5, 12.95, 6.37], [5.6, 6.52, 13.59], [2.82, 9.07, 8.94], [13.0, 10.67, 10.91], [2.93, 3.25, 3.09], [0.67, 7.06, 0.56], [10.69, 13.83, 6.28], [13.96, 1.54, 11.82], [8.97, 8.16, 4.06], [8.73, 2.74, 3.83], [0.5, 4.32, 5.87], [5.12, 7.99, 7.55], [0.46, 4.87, 10.46], [5.08, 8.54, 1.13], [10.05, 8.63, 10.85], [10.68, 3.92, 12.3]], "Se": [[7.02, 9.17, 8.85], [11.08, 9.33, 13.21], [12.87, 13.09, 11.94], [10.11, 0.61, 13.55], [3.91, 9.78, 11.35], [2.53, 1.48, 1.17], [0.77, 12.53, 1.88], [9.22, 5.4, 10.76], [9.68, 6.39, 7.32], [7.94, 11.32, 0.16], [8.53, 7.75, 1.53], [3.65, 12.43, 3.89], [8.32, 1.74, 10.64], [1.9, 8.92, 5.93], [7.83, 0.89, 6.85], [11.72, 12.08, 0.94], [11.26, 6.59, 3.75], [3.67, 4.73, 1.09], [12.08, 5.78, 13.52], [1.11, 3.47, 12.51], [11.02, 3.1, 5.3], [4.21, 5.85, 4.63], [10.85, 0.66, 2.89], [12.35, 7.68, 9.98], [14.43, 1.12, 4.09], [11.37, 0.17, 8.63], [4.45, 11.95, 0.26], [0.28, 8.34, 12.83], [6.53, 10.07, 3.77], [13.34, 8.47, 1.69], [1.8, 14.25, 12.92], [13.59, 11.04, 4.62], [2.34, 5.42, 7.29], [12.36, 3.19, 10.42], [13.5, 1.24, 0.45], [13.25, 5.73, 7.1], [0.3, 5.55, 3.56], [5.76, 3.76, 11.73], [7.78, 5.01, 4.67], [10.28, 10.33, 3.4], [10.73, 10.92, 9.73], [7.36, 8.2, 12.64], [5.16, 2.17, 4.0], [5.99, 5.83, 8.87]], "Te": [[2.69, 6.53, 11.2], [7.45, 13.71, 3.11], [6.23, 0.57, 13.72], [8.99, 11.64, 6.8], [2.36, 9.03, 1.62], [7.28, 11.89, 11.52], [4.11, 11.44, 7.84], [0.42, 0.83, 9.25], [14.44, 11.32, 8.5], [8.77, 3.63, 1.13], [4.53, 0.69, 10.13]]}}, "density": {"method": "The volume that VASP's r²SCAN+rVV10 gave after the learned potential's quench.", "known_error": "It was about 4% under the measured density in 32 chalcogenide glasses and films.", "g_per_cm3": 4.96}, "thermal_conductivity": {"method": "Calculated by the harmonic theory of Allen and Feldman, in r²SCAN+rVV10 without spin, by our plane-wave PAW DFT code. That relaxed the cell's atoms again at its volume, to 0.003 eV/Å, and found its force constants by perturbation theory, at 300 eV and Γ. They were interpolated to 4×4×4 wavevectors, with the long-ranged forces of the Born charges. A mode's diffusivity sums its couplings to the others by the heat flux, and we gave that sum's delta function a Gaussian's standard deviation of 0.34 meV, which is four spacings of the lower half of the modes. The modes have Bose–Einstein statistics, and the structure is frozen at every temperature. Anharmonicity, the long free paths of sound waves, any electrons' heat and a film's interfaces are left out.", "known_error": "It usually reads low, and it failed its check on changes. For about 35 chalcogenide glasses and films at room temperature, it gave a median of about 0.75 of the measured value, and 0.6 to 1.15 for eight in ten. Most bulk selenides read about 0.7, as did Ge₂Sb₂Te₅, the best-measured film, while one laboratory's films and two Te-rich glasses mostly read high. It followed the changes among bulk Ge–Ga–Se glasses, but among like tellurides it did worse than assuming none. Other temperatures are unchecked, and many such glasses soften or crystallise below 600 K.", "at_300_k_w_per_m_k": 0.154, "along_x_y_and_z_at_300_k_w_per_m_k": [0.163, 0.15, 0.149], "by_temperature_w_per_m_k": {"100 K": 0.14, "150 K": 0.148, "200 K": 0.151, "250 K": 0.153, "300 K": 0.154, "400 K": 0.155, "500 K": 0.155, "600 K": 0.155}}, "dielectric_response": {"method": "Perturbation theory in r²SCAN+rVV10 by our DFT code, on one shifted k-point, with the ions' part from the harmonic modes at Γ. One soft mode can dominate that part in a cell.", "known_error": "These weren't checked against measurements, and defect levels in a quenched cell's gap can inflate them. In 99 chalcogenide cells the electronic constant was a median 6% above that of a method in VASP, and the static one 9%.", "electronic_dielectric_constant": 11.1, "static_dielectric_constant": 21.2, "mean_born_charges_e": {"Ge": 2.12, "Sb": 2.62, "Se": -1.92, "Te": -1.81}}, "run_times": ["r²SCAN+rVV10 relaxation, perturbation theory with a field and Allen–Feldman sums in our DFT code (99 atoms): 1,190 s on 16 vCPUs (AMD EPYC)."]}